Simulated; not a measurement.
{"formula": "VPS4", "space_group": "P-1", "property": "Bader charges", "method": {"name": "r²SCAN+rVV10, with Bader's analysis of the density", "program": "our DFT code", "known_error": "In our tests on over 100 crystals, our DFT code's and VASP's mean charges of an element differed by 0.01 e in the median, and by about 0.3 e at most, in perchlorates, where our DFT code's match a calculation with all the electrons."}, "notes": ["Sites are numbered by element in the order of the structure's list, and are given only where an element's atoms differ by 0.05 e or more.", "A Bader charge is not an oxidation state: in a salt it's usually smaller, and in an alloy it also counts how the atoms share the space.", "Our own script averages the atoms' charges, and gives any maximum of the density on a bond between two like atoms of a non-metal or metalloid to those atoms.", "The remaining notes are on the crystal's structure and ground state.", "Without a U, the gap in r²SCAN+rVV10 of a compound with moments on an open d shell can be several times too narrow.", "r²SCAN+rVV10 can choose the wrong magnetic order, or give one to a crystal that really has none."], "structure": {"cell": {"a": 6.054, "b": 6.278, "c": 6.536, "alpha": 84.45, "beta": 88.09, "gamma": 79.04}, "sites": [["V", "2i", 0.2018, 0.1914, 0.0539], ["P", "2i", 0.3183, 0.7639, 0.8139], ["S", "2i", 0.0654, 0.033, 0.7535], ["S", "2i", 0.1135, 0.5375, 0.8003], ["S", "2i", 0.4016, 0.2668, 0.3576], ["S", "2i", 0.4175, 0.7923, 0.1079]], "relaxed_in": "r²SCAN+rVV10", "starting_structure": "a calculated one from the Alexandria database"}, "values": {"mean_charges_e": {"V": 1.51, "P": 1.58, "S": -0.77}, "charges_of_unlike_sites_e": {"S1": -0.76, "S2": -0.75, "S3": -0.82, "S4": -0.76}, "mean_basin_volumes_Å3": {"V": 10.2, "P": 10.0, "S": 25.3}}, "ground_state": {"method": "r²SCAN+rVV10", "program": "our DFT code", "energy_above_hull_meV_per_atom": 19, "magnetic_order": "antiferromagnetic"}, "notes_on_the_results": {"notes": ["The remaining notes are on the crystal's structure and ground state.", "The crystal lies 19 meV per atom above another structure of this formula, one built by analogy in space group C2/m."]}, "run_times": {"this_property": ["Our DFT code, r²SCAN+rVV10 single point with Bader charges (24 atoms, 90 k-points, spin-polarised): 89 s on 16 vCPUs (Intel Xeon)."]}}